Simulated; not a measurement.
{"material": "amorphous SiO₂/largely crystalline HfO₂ with an oxide layer of 50% Al and 50% Ti, at 3.6×10¹⁴ cations/cm²", "family": "thinner and thicker dipole layers between amorphous silica and largely crystalline hafnia", "design": {"dopant": "Al", "codopant": "Ti", "share": 50, "cations": 4}, "added_cations_1e14_per_cm2": {"Al": 1.81, "Ti": 1.81}, "method": "Learned potentials made this structure. NEP89 quenched the two films, and PET-MAD relaxed them, and then, with every mass set to 25 u, melted the middle of the stack at 5000 K, held it at 3200 K for 4.5 ps, cooled it to 1400 K in 9 ps and then to 100 K, and relaxed it. r²SCAN at 500 eV (PAW, Γ point, dipole correction) then relaxed it for up to 12 steps, towards 0.12 eV/Å. Atoms tagged 0 stayed where the potentials put them, and those tagged 2 moved as one body. The undoped stacks' and crystalline oxides' values were calculated beforehand in the DFT code, with the same PAW files. A threshold shift is the vacuum step of a blank, which is the same stack with a layer of HfO₂, less this stack's. The blank's layer has as many cations as this one. What HSE06 adds to the blank is taken from a blank with eight. No cell was tested for whether bonds still join the silica to the hafnia.", "check_against_measurements": "At this dose the method failed its check. With La, Al and Y, mean shifts from the blank were 0.165 V off, where predicting no shift gives 0.166, though the three came out in the measured order. From the stack with no layer, which wasn't the check's zero, they were 0.05 V off. The measured values were interpolated or scaled from other doses, and the other elements and quantities are unchecked at this one. Measured with Al alone, in other stacks: +40 mV for each 10¹⁴/cm² (Suarez-Segovia et al., IEEE Electron Device Letters), and +0.12 V for 0.56 nm of its oxide (Zheng et al., IEEE Transactions on Electron Devices, 2022). Measured with Ti alone, in other stacks: about +0.25 V for 1 nm of its oxide (Maeng et al., Applied Physics Letters 96, 082905, 2010).", "limits": "There is no silicon channel, gate metal or fixed charge, and the layer was put at the interface by hand. The potentials have no explicit long-range electrostatics. PET-MAD's energies favour large dipoles more than r²SCAN's do, so it probably exaggerates differences between layers. The slab's free faces can set its gap. The melt's height is fixed by an assumed volume for each oxide, which the added thickness mostly repeats.", "note": "This is one small glass. Its step scatters from glass to glass by 0.6 to 1.2 V, depending on the layer, so only the mean of many is a prediction. A state's shares are as the DFT code divides it among the atoms, and another division would give other shares.", "zero_of_the_shifts": "The blank only adds HfO₂ to HfO₂, which should shift nothing, yet its vacuum step lies 0.21 ± 0.05 V from that of the stack with no layer, for an unknown cause. So the zero of these shifts is unsure by about that much, and those from the blank were mostly more negative than the measured ones.", "threshold_shift_of_all_cells_V": {"mean": 0.027, "standard_error": 0.071, "cells": 127, "mean_from_the_stack_with_no_layer": 0.244}, "r2SCAN": {"vacuum_step_hafnia_less_silica_eV": -1.106, "slab_gap_eV": 3.606, "highest_filled_state_shares": {"Si": 0.0, "O": 0.95, "Hf": 0.05, "Al": 0.0, "Ti": 0.0}, "lowest_empty_state_shares": {"Si": 0.01, "O": 0.24, "Hf": 0.05, "Al": 0.0, "Ti": 0.69}, "threshold_shift_V": 0.175, "largest_force_left_eV_per_angstrom": 0.076, "dopants": {"Al": {"effective_coordination_number": 4.34, "oxygen_bond_angstrom": 1.823, "share_of_its_oxygens_on_Si": 0.44, "share_of_its_oxygens_on_Hf": 0.67}, "Ti": {"effective_coordination_number": 3.85, "oxygen_bond_angstrom": 1.843, "share_of_its_oxygens_on_Si": 0.33, "share_of_its_oxygens_on_Hf": 0.67}}, "Si_O_Si_bridges": 43, "oxygens_on_one_Si": 10, "O_O_bonds": 0}, "structure_from_the_learned_potentials": {"cell_angstrom": [10.5, 10.5, 27.0], "elements": "Si O Si O O Si Si O Si O O O O Si O Si O O O O Si O Si O O Si Si Si O O O O Si O O Si O O O Si O O O Si O Si O O O O O O O Si Si O O O O O O O Si Si Si O Si O O Si O O O Hf O O O Hf Hf O Hf O O O O O O O O O O Hf O O O Hf O O O Hf O O O O O Hf O O O Hf O Hf O Hf Hf O Hf O O O O O Hf Hf O Hf Hf O O O Hf O Hf Hf O O Hf O O O Hf O Hf Hf Al O O O Ti Ti O O Al O O", "tags": "00001100011011111111101000011110101011010100110101001100111000000000110012211121221212212221111111212211222122122122121112221111221221122122211111111111111", "positions_angstrom": [[4.75, 7.036, 8.362], [2.42, 5.132, 5.617], [0.911, 1.338, 5.882], [9.968, 1.146, 5.112], [9.403, 4.871, 12.175], [7.023, 5.379, 8.997], [4.015, 5.354, 5.994], [6.361, 6.863, 8.572], [9.177, 10.267, 5.546], [10.112, 7.76, 9.444], [5.786, 1.071, 13.168], [8.077, 5.046, 7.715], [8.162, 1.161, 11.794], [1.902, 9.498, 10.688], [5.9, 4.228, 9.438], [8.438, 7.784, 13.196], [3.344, 4.17, 9.674], [4.8, 8.823, 11.994], [2.944, 0.173, 11.056], [1.898, 9.029, 9.115], [1.924, 4.721, 9.161], [4.184, 5.686, 7.603], [3.87, 7.606, 11.416], [8.884, 2.545, 7.827], [4.571, 6.675, 5.206], [6.017, 2.934, 5.969], [1.333, 4.062, 6.21], [8.271, 0.507, 10.365], [9.574, 7.708, 12.038], [3.806, 6.296, 12.369], [2.347, 8.151, 11.49], [9.097, 10.41, 7.186], [0.462, 4.472, 12.066], [2.568, 8.235, 5.225], [0.366, 9.726, 11.114], [8.727, 3.839, 6.854], [8.315, 9.385, 10.438], [7.08, 0.927, 9.376], [7.56, 3.459, 5.765], [7.81, 5.201, 12.037], [10.188, 4.301, 6.217], [6.837, 4.083, 12.738], [1.618, 2.688, 5.376], [0.97, 7.788, 8.578], [1.672, 6.304, 8.771], [9.707, 8.633, 10.746], [4.386, 8.223, 7.302], [1.244, 5.58, 13.125], [6.209, 0.022, 7.221], [9.663, 0.944, 9.637], [0.701, 8.116, 7.043], [10.209, 9.089, 5.025], [0.971, 4.482, 10.512], [2.813, 6.04, 13.651], [6.171, 10.5, 5.591], [0.667, 1.459, 7.481], [7.751, 5.519, 10.432], [4.525, 3.034, 11.591], [4.206, 7.244, 9.871], [5.818, 1.536, 5.13], [7.659, 10.104, 5.015], [1.819, 3.884, 7.732], [4.148, 8.184, 5.68], [5.887, 1.155, 8.331], [1.2, 8.951, 5.739], [4.926, 4.071, 5.577], [9.696, 1.158, 8.071], [5.078, 9.391, 5.09], [7.418, 6.569, 12.832], [4.654, 3.271, 9.956], [1.77, 10.483, 5.751], [5.759, 2.565, 7.54], [3.573, 4.794, 14.386], [4.36, 2.455, 21.56], [0.36, 9.459, 19.972], [6.775, 4.208, 18.332], [9.239, 7.328, 14.568], [7.896, 0.839, 16.599], [7.026, 7.705, 20.458], [8.564, 1.175, 14.459], [4.363, 5.954, 21.559], [3.217, 0.706, 21.982], [1.499, 0.781, 18.37], [5.659, 7.704, 21.93], [6.826, 7.535, 18.281], [0.362, 5.957, 19.972], [5.61, 9.458, 19.974], [9.546, 0.524, 17.746], [0.407, 4.205, 21.927], [8.136, 2.455, 20.169], [8.139, 5.956, 20.167], [2.884, 3.781, 16.081], [1.563, 7.641, 18.092], [9.602, 4.172, 18.197], [2.662, 7.326, 14.626], [5.535, 6.002, 17.828], [6.858, 5.884, 16.273], [3.786, 2.403, 14.752], [8.466, 4.206, 21.98], [0.463, 5.762, 17.856], [5.608, 2.457, 19.973], [3.218, 7.706, 21.981], [0.58, 3.058, 12.87], [1.226, 5.326, 15.918], [0.357, 2.454, 19.969], [9.612, 2.454, 21.556], [3.216, 4.206, 21.985], [7.527, 9.509, 16.046], [5.658, 4.204, 21.929], [9.615, 9.455, 21.56], [6.726, 0.958, 18.23], [9.611, 5.954, 21.557], [0.41, 0.707, 21.929], [8.147, 4.267, 16.733], [1.775, 4.206, 20.456], [2.888, 9.456, 20.17], [2.944, 0.61, 15.727], [5.611, 5.955, 19.972], [3.177, 0.005, 13.786], [9.478, 8.189, 17.792], [1.658, 4.061, 18.158], [8.469, 0.708, 21.984], [4.362, 9.456, 21.559], [7.025, 0.706, 20.458], [9.303, 4.319, 14.759], [0.421, 9.51, 17.883], [7.999, 7.7, 16.643], [3.699, 1.859, 17.159], [2.886, 2.456, 20.171], [2.889, 5.955, 20.17], [5.45, 2.525, 17.839], [5.658, 0.707, 21.931], [1.775, 0.705, 20.455], [5.208, 3.079, 13.375], [4.405, 4.308, 17.253], [8.137, 9.456, 20.176], [1.777, 7.706, 20.456], [1.242, 2.261, 15.854], [8.468, 7.703, 21.984], [0.409, 7.707, 21.928], [7.024, 4.206, 20.456], [9.245, 2.504, 16.462], [10.078, 2.516, 14.516], [0.242, 2.357, 17.887], [7.537, 0.417, 13.221], [6.698, 2.647, 16.204], [9.393, 6.011, 16.596], [4.703, 1.69, 9.408], [2.909, 8.124, 16.309], [4.215, 0.01, 12.408], [4.022, 9.524, 16.226], [1.494, 9.62, 16.161], [10.231, 5.84, 14.946], [3.993, 6.979, 17.154], [7.709, 9.195, 13.29]]}, "structure_after_r2SCAN": {"cell_angstrom": [10.5, 10.5, 27.0], "elements": "Si O Si O O Si Si O Si O O O O Si O Si O O O O Si O Si O O Si Si Si O O O O Si O O Si O O O Si O O O Si O Si O O O O O O O Si Si O O O O O O O Si Si Si O Si O O Si O O O Hf O O O Hf Hf O Hf O O O O O O O O O O Hf O O O Hf O O O Hf O O O O O Hf O O O Hf O Hf O Hf Hf O Hf O O O O O Hf Hf O Hf Hf O O O Hf O Hf Hf O O Hf O O O Hf O Hf Hf Al O O O Ti Ti O O Al O O", "tags": "00001100011011111111101000011110101011010100110101001100111000000000110012211121221212212221111111212211222122122122121112221111221221122122211111111111111", "positions_angstrom": [[4.75, 7.036, 8.362], [2.42, 5.132, 5.617], [0.911, 1.338, 5.882], [9.968, 1.146, 5.112], [9.481, 4.7, 12.108], [7.028, 5.371, 8.993], [4.015, 5.354, 5.994], [6.361, 6.863, 8.572], [9.177, 10.267, 5.546], [10.082, 7.776, 9.372], [5.885, 0.844, 13.094], [8.077, 5.046, 7.715], [8.214, 1.097, 11.781], [1.91, 9.425, 10.733], [5.911, 4.215, 9.43], [8.581, 7.582, 13.151], [3.371, 4.156, 9.662], [4.822, 8.605, 12.034], [2.994, 0.051, 11.125], [1.898, 9.009, 9.147], [1.963, 4.724, 9.133], [4.184, 5.686, 7.603], [3.835, 7.476, 11.397], [8.884, 2.545, 7.827], [4.571, 6.675, 5.206], [6.017, 2.934, 5.969], [1.333, 4.062, 6.21], [8.281, 0.475, 10.338], [9.611, 7.541, 11.905], [3.776, 6.074, 12.202], [2.324, 8.046, 11.501], [9.097, 10.41, 7.186], [0.522, 4.271, 11.974], [2.568, 8.235, 5.225], [0.364, 9.661, 11.147], [8.727, 3.839, 6.854], [8.31, 9.354, 10.422], [7.079, 0.927, 9.38], [7.56, 3.459, 5.765], [7.889, 5.055, 11.996], [10.188, 4.301, 6.217], [6.948, 3.906, 12.669], [1.618, 2.688, 5.376], [0.97, 7.788, 8.578], [1.677, 6.305, 8.768], [9.7, 8.588, 10.71], [4.386, 8.223, 7.302], [1.311, 5.332, 13.131], [6.209, 0.022, 7.221], [9.678, 0.912, 9.629], [0.701, 8.116, 7.043], [10.209, 9.089, 5.025], [0.997, 4.424, 10.44], [2.957, 5.764, 13.576], [6.171, 10.5, 5.591], [0.667, 1.459, 7.481], [7.789, 5.47, 10.416], [4.59, 2.955, 11.552], [4.169, 7.227, 9.84], [5.818, 1.536, 5.13], [7.659, 10.104, 5.015], [1.819, 3.884, 7.732], [4.148, 8.184, 5.68], [5.887, 1.155, 8.331], [1.2, 8.951, 5.739], [4.926, 4.071, 5.577], [9.696, 1.158, 8.071], [5.078, 9.391, 5.09], [7.525, 6.381, 12.863], [4.67, 3.242, 9.932], [1.77, 10.483, 5.751], [5.759, 2.565, 7.54], [3.782, 4.499, 14.2], [4.792, 2.127, 21.359], [0.791, 9.131, 19.771], [7.169, 3.885, 18.143], [9.5, 7.044, 14.42], [8.26, 0.493, 16.458], [7.458, 7.377, 20.256], [8.811, 0.862, 14.331], [4.794, 5.626, 21.358], [3.648, 0.378, 21.781], [1.906, 0.432, 18.101], [6.09, 7.376, 21.729], [7.234, 7.196, 18.107], [0.794, 5.629, 19.771], [6.042, 9.13, 19.773], [9.895, 0.181, 17.635], [0.839, 3.877, 21.726], [8.568, 2.127, 19.968], [8.57, 5.628, 19.966], [3.187, 3.518, 16.014], [2.033, 7.356, 17.913], [9.97, 3.864, 17.994], [2.887, 7.05, 14.536], [5.919, 5.68, 17.642], [7.214, 5.56, 16.085], [4.028, 2.127, 14.708], [8.898, 3.878, 21.779], [0.746, 5.509, 17.654], [6.039, 2.129, 19.772], [3.65, 7.378, 21.78], [0.72, 2.815, 12.658], [1.55, 5.038, 15.769], [0.788, 2.126, 19.768], [10.043, 2.126, 21.356], [3.647, 3.878, 21.784], [8.037, 9.134, 15.961], [6.089, 3.876, 21.728], [10.046, 9.127, 21.359], [7.088, 0.631, 18.051], [10.043, 5.626, 21.356], [0.842, 0.379, 21.728], [8.493, 3.916, 16.527], [2.206, 3.878, 20.255], [3.32, 9.128, 19.969], [3.16, 0.327, 15.797], [6.042, 5.627, 19.771], [3.282, -0.244, 13.832], [9.986, 7.588, 17.687], [2.028, 3.757, 17.97], [8.9, 0.38, 21.783], [4.794, 9.128, 21.358], [7.456, 0.378, 20.258], [9.634, 3.947, 14.587], [0.725, 9.159, 17.71], [8.415, 7.305, 16.499], [4.038, 1.616, 17.099], [3.317, 2.128, 19.97], [3.321, 5.627, 19.969], [5.829, 2.224, 17.665], [6.09, 0.379, 21.73], [2.206, 0.377, 20.254], [5.326, 2.906, 13.308], [4.803, 4.014, 17.063], [8.568, 9.128, 19.975], [2.208, 7.378, 20.255], [1.532, 1.98, 15.717], [8.899, 7.375, 21.782], [0.841, 7.379, 21.727], [7.456, 3.878, 20.255], [9.581, 2.145, 16.314], [10.369, 2.153, 14.344], [0.598, 2.046, 17.707], [7.64, 0.214, 13.149], [7.039, 2.315, 16.017], [9.718, 5.626, 16.339], [4.681, 1.662, 9.371], [3.223, 7.806, 16.239], [4.294, -0.192, 12.449], [4.278, 9.26, 16.235], [1.736, 9.277, 15.996], [10.557, 5.513, 14.695], [4.401, 6.65, 16.919], [7.845, 8.993, 13.25]]}, "run_times": ["melt and quench of 2 cells with the learned potential PET-MAD, 64 runs (155 atoms): 1,878 to 4,129 s each on 4 vCPUs (AMD EPYC, Intel Xeon).", "r²SCAN relaxation, 128 runs (155 atoms): 105 to 705 s each on 16 vCPUs (AMD EPYC, Intel Xeon).", "HSE06 single point, 4 runs (155 atoms): 358 to 824 s each on 16 vCPUs (AMD EPYC, Intel Xeon)."]}